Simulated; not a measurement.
{"guest": "W", "face": "tetragonal MoSi₂(112)", "about": "W in place of Mo, from the face inwards. That bears on whether it gathers at the face of a growing film of MoSi2, or is buried in it. The face was cut from the crystal with a = 3.22, c = 7.87 Å, with Si outermost. Its outer atoms shift off their symmetric places, in patterns that lie within 0.02 eV a cell of one another.", "method": "Plane-wave PAW DFT in VASP 6.6.1, with its usual datasets at 450 eV. rev-vdW-DF2 made the structures, from the proposals of the learned potential PET-MAD. RPBE, BEEF-vdW and r²SCAN+rVV10 are single points on those, with all lengths scaled to each one's own lattice. The face is an ideal one, in a small cell with no other defect, and energies are electronic unless they say otherwise. The slab is Mo20Si48, 10.3 Å thick with its lowest 20 atoms held, in a cell of 0.83 nm² by 24 Å. Its k-mesh is 3×2 shifted for structures and 4×4 shifted for energies, which are extrapolated from a Gaussian smearing of 0.2 eV, and have a dipole correction. The slab's runs have no spin, and each state was tested for a magnet from one start in rev-vdW-DF2. As the clean slab relaxed, an atom moved by 0.34 Å from the ideal cut. Against rev-vdW-DF2's, lengths are +0.5% in RPBE, +0.0% in BEEF-vdW, -0.5% in r²SCAN+rVV10. The guest is counted from solid W, and the atom that it replaces from solid Mo, which needn't be in equilibrium with this compound.", "search": "One Mo atom was replaced in each of 3 of its planes. At each site, PET-MAD relaxed 32 starts up to 1.5 Å off the site, and DFT the lowest one or two that stayed within 2.4 Å of it and left the other atoms on theirs. Any structure in which whole planes of the film had slid was set aside, even if lower, since these values are for the unfaulted film. The guest may be lower between the atoms, on top of the face, or where a neighbour has filled the site, none of which is sought here, and nor is any barrier.", "known_errors": ["Our check against measurements, mostly quoted ones, had only lone atoms in pure metals, with no halogen and only two on a lattice site. It added the interstitials' zero-point energies. For the deepest H's energy against the enthalpy of solution in the bulk, in 14 cases (H), rev-vdW-DF2 was off by a mean 0.11 eV (24% of their mean size), and by 21% in the changes between them, which met our mark. The first figure is 42% in RPBE, 52% in BEEF-vdW and 23% in r²SCAN+rVV10. For the face's state against the deepest, beside the enthalpy of segregation, in 15 cases (C, S, Si and H), rev-vdW-DF2 was off by a mean 0.29 eV (23% of their mean size), and by 56% in the changes between them, which missed our mark. The first figure is 25% in RPBE, 25% in BEEF-vdW and 30% in r²SCAN+rVV10. Those on a lattice site were off by 0.70 eV (50%) and 0.75 eV (79%), against measurements that we had marked beforehand as weak.", "In random samples, the differences between a case's states and tops moved by a mean 0.01 eV (1% of their mean size) and at most 0.10 eV, in 174 cases, with two more k-points each way in rev-vdW-DF2. Lone atoms' formation energies then moved by a mean 0.01 eV (1% of their mean size) and at most 0.14 eV, in 171 cases. The Bader charges' grid wasn't tested.", "Our DFT code, a second code with its own datasets, differed on the energies between states and tops by a mean 0.02 eV (1% of their mean size) and at most 0.14 eV, in 122 cases, and in r²SCAN+rVV10 by a mean 0.02 eV (1% of their mean size) and at most 0.15 eV, in 122 cases. It didn't repeat the formation energies.", "On lattice sites, a larger slab moved those differences in rev-vdW-DF2 by a mean 0.11 eV (13% of their mean size) and at most 0.53 eV, in 18 cases, and the formation energies by a mean 0.09 eV (5% of their mean size) and at most 0.59 eV, in 20 cases.", "Between the atoms, a larger slab moved those differences in rev-vdW-DF2 by a mean 0.08 eV (4% of their mean size) and at most 0.37 eV, in 9 cases, and the formation energies by a mean 0.05 eV (4% of their mean size) and at most 0.20 eV, in 9 cases.", "With three times the starts, on the same potential, 1 of 119 states and 1 of 15 tops were new or over 0.05 eV lower."], "sites": [{"site_under_the_outermost_atoms_Å": 1.1, "the_guest_lies": "in the site", "formation_energy_eV": {"rev-vdW-DF2": 0.48, "RPBE": 0.49, "BEEF-vdW": 0.5, "r²SCAN+rVV10": 0.51, "range": "0.03 eV, 6% of their mean size", "signs": "agree"}, "energy_over_that_at_5.0_Å_eV": {"rev-vdW-DF2": 0.02, "RPBE": 0.02, "BEEF-vdW": 0.03, "r²SCAN+rVV10": 0.02, "range": "0.01 eV, of values near zero", "signs": "too near zero to tell"}, "in_rev-vdW-DF2": {"move_off_the_site_Å": 0.0, "height_over_the_clean_face's_outermost_atoms_Å": -1.15, "nearest_neighbours_Å": {"Si": [2.51, 2.56, 2.58, 2.59, 2.6, 2.61, 2.62, 2.65, 2.65]}, "bader_charge_e": 0.08, "largest_move_of_a_film_atom_Å": 0.05, "it_and_its_neighbours_Å": "W 0.00 0.00 -1.15; Si -0.17 2.22 0.01; Si 0.00 0.03 -3.71; Si 2.24 -1.09 -0.47; Si 2.26 1.19 -1.57; Si -0.20 -2.33 0.00; Si -2.29 1.19 -1.58; Si 0.01 -2.25 -2.48; Si -2.32 -1.09 -0.47; Si 0.00 2.30 -2.48"}}, {"site_under_the_outermost_atoms_Å": 3.1, "the_guest_lies": "in the site", "formation_energy_eV": {"rev-vdW-DF2": 0.47, "RPBE": 0.48, "BEEF-vdW": 0.48, "r²SCAN+rVV10": 0.51, "range": "0.04 eV, 8% of their mean size", "signs": "agree"}, "energy_over_that_at_5.0_Å_eV": {"rev-vdW-DF2": 0.01, "RPBE": 0.01, "BEEF-vdW": 0.01, "r²SCAN+rVV10": 0.01, "range": "0.00 eV, of values near zero", "signs": "too near zero to tell"}, "in_rev-vdW-DF2": {"move_off_the_site_Å": 0.0, "height_over_the_clean_face's_outermost_atoms_Å": -3.07, "nearest_neighbours_Å": {"Si": [2.6, 2.61, 2.62, 2.62, 2.62, 2.62, 2.62, 2.62, 2.71, 2.72], "Mo": [3.17, 3.17]}, "bader_charge_e": 0.06, "largest_move_of_a_film_atom_Å": 0.06, "it_and_its_neighbours_Å": "W 0.00 0.00 -3.07; Si 0.00 -2.26 -4.35; Si -0.04 0.00 -0.45; Si -2.27 1.13 -3.70; Si -2.27 -1.16 -2.48; Si 2.28 1.13 -3.70; Si 0.00 -0.01 -5.69; Si 0.00 2.29 -4.35; Si 2.28 -1.16 -2.47; Si -0.01 -2.27 -1.58; Si -0.01 2.27 -1.58; Mo 2.27 1.09 -1.15; Mo -2.27 1.09 -1.15"}}, {"site_under_the_outermost_atoms_Å": 5.0, "the_guest_lies": "in the site", "formation_energy_eV": {"rev-vdW-DF2": 0.46, "RPBE": 0.47, "BEEF-vdW": 0.47, "r²SCAN+rVV10": 0.49, "range": "0.03 eV, 6% of their mean size", "signs": "agree"}, "in_rev-vdW-DF2": {"move_off_the_site_Å": 0.0, "height_over_the_clean_face's_outermost_atoms_Å": -5.04, "nearest_neighbours_Å": {"Si": [2.57, 2.6, 2.62, 2.62, 2.63, 2.63, 2.63, 2.63, 2.65, 2.65]}, "bader_charge_e": 0.05, "largest_move_of_a_film_atom_Å": 0.06, "it_and_its_neighbours_Å": "W 0.00 0.00 -5.04; Si 0.00 -0.02 -2.47; Si 0.00 0.00 -7.64; Si -2.28 1.13 -5.69; Si 2.28 1.13 -5.69; Si -2.27 -1.12 -4.35; Si 0.00 2.26 -3.70; Si 2.28 -1.12 -4.35; Si 0.00 -2.26 -6.38; Si 0.00 -2.28 -3.70; Si 0.00 2.28 -6.38"}}], "run_times": ["rev-vdW-DF2 single points on a crystal at several volumes in VASP, 3 runs (1 to 3 atoms): 353 to 444 s each on 16 vCPUs (AMD EPYC).", "RPBE single points on a crystal at several volumes in VASP, 3 runs (1 to 3 atoms): 21 to 72 s each on 16 vCPUs (AMD EPYC).", "BEEF-vdW single points on a crystal at several volumes in VASP, 3 runs (1 to 3 atoms): 228 to 454 s each on 16 vCPUs (AMD EPYC, Intel Xeon).", "r²SCAN+rVV10 single points on a crystal at several volumes in VASP, 3 runs (1 to 3 atoms): 94 to 568 s each on 16 vCPUs (AMD EPYC).", "a search with the learned potential PET-MAD, 4 runs (68 atoms): 60 to 111 s each on 16 vCPUs (AMD EPYC).", "rev-vdW-DF2 relaxation of a slab in VASP, with the learned potential PET-MAD choosing the steps, 7 runs (68 atoms): 549 to 933 s each on 16 vCPUs (AMD EPYC, Intel Xeon).", "rev-vdW-DF2 single point on a slab in VASP, with Bader's charges by critic2, 5 runs (68 atoms): 613 to 13,160 s each on 16 vCPUs (AMD EPYC, Intel Xeon).", "RPBE, BEEF-vdW and r²SCAN+rVV10 single points on a slab in VASP, 4 runs (68 atoms): 2,379 to 3,413 s each on 16 vCPUs (AMD EPYC, Intel Xeon).", "rev-vdW-DF2 test for spin in VASP, 4 runs (68 atoms): 1,069 to 1,778 s each on 16 vCPUs (AMD EPYC)."]}